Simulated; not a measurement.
{"material": "amorphous SiO₂/largely crystalline HfO₂ with an oxide layer of 75% Ta and 25% Ca", "family": "dipole layers between amorphous silica and largely crystalline hafnia", "design": {"dopant": "Ca", "codopant": "Ta", "share": 75}, "added_cations_1e14_per_cm2": {"Ca": 1.81, "Ta": 5.44}, "method": "Learned potentials made this structure. NEP89 quenched the two films, and PET-MAD relaxed them, and then, with every mass set to 25 u, melted the middle of the stack at 5000 K, held it at 3200 K for 4.5 ps, cooled it to 1400 K in 9 ps and then to 100 K, and relaxed it. r²SCAN at 500 eV (PAW, Γ point, dipole correction) then relaxed it for up to 12 steps, towards 0.12 eV/Å. Atoms tagged 0 stayed where the potentials put them, and those tagged 2 moved as one body. The undoped stacks' and crystalline oxides' values were calculated beforehand in the DFT code, with the same PAW files. A threshold shift is the vacuum step of a blank, which is the same stack with a layer of HfO₂, less this stack's.", "check_against_measurements": "This method missed its check: for six elements, differences between mean shifts were 0.32 V off, where 0.25 was allowed and predicting no change gives 0.44. That supports a large change's direction, and not its size. The other quantities are unchecked. No measured shift was compared for Ca.", "limits": "There is no silicon channel, gate metal or fixed charge, and the layer was put at the interface by hand. The potentials have no explicit long-range electrostatics. PET-MAD's energies favour large dipoles more than r²SCAN's do, so it probably exaggerates differences between layers. The slab's free faces can set its gap. The melt's height is fixed by an assumed volume for each oxide, which the added thickness mostly repeats.", "note": "This is one small glass. Its step scatters from glass to glass by 0.6 to 1.2 V, depending on the layer, so only the mean of many is a prediction. A state's shares are as the DFT code divides it among the atoms, and another division would give other shares.", "zero_of_the_shifts": "The blank only adds HfO₂ to HfO₂, which should shift nothing, yet its vacuum step lies 0.26 ± 0.05 V from that of the stack with no layer, for an unknown cause. So the zero of these shifts is unsure by about that much, and those from the blank were mostly more negative than the measured ones.", "threshold_shift_of_all_cells_V": {"mean": -0.268, "standard_error": 0.07, "cells": 128, "mean_from_the_stack_with_no_layer": -0.003}, "r2SCAN": {"vacuum_step_hafnia_less_silica_eV": -2.506, "slab_gap_eV": 3.625, "highest_filled_state_shares": {"Si": 0.03, "O": 0.95, "Hf": 0.0, "Ta": 0.01, "Ca": 0.01}, "lowest_empty_state_shares": {"Si": 0.0, "O": 0.37, "Hf": 0.17, "Ta": 0.46, "Ca": 0.0}, "threshold_shift_V": 0.104, "largest_force_left_eV_per_angstrom": 0.097, "dopants": {"Ca": {"effective_coordination_number": 5.48, "oxygen_bond_angstrom": 2.432, "share_of_its_oxygens_on_Si": 0.33, "share_of_its_oxygens_on_Hf": 0.58}, "Ta": {"effective_coordination_number": 5.17, "oxygen_bond_angstrom": 1.954, "share_of_its_oxygens_on_Si": 0.27, "share_of_its_oxygens_on_Hf": 0.67}}, "Si_O_Si_bridges": 42, "oxygens_on_one_Si": 12, "O_O_bonds": 0}, "structure_from_the_learned_potentials": {"cell_angstrom": [10.5, 10.5, 29.0], "elements": "Si O O O O O Si Si Si O O Si O O O O Si O Si O O Si Si O O O Si O O Si O O Si Si O Si O Si O O Si Si Si O O O O O Si O O O O O O O O O Si O O O Si O Si O Si O O O Si O Hf Hf Hf O O O O O O O O O O O O Hf Hf Hf O O Hf Hf Hf O Hf Hf O Hf Hf O O O O O Hf O O O Hf Hf O Hf O O O Hf O Hf O O O O O O O O Hf O O O O O O Hf Hf Hf O Hf O O O O O O O Ta O O O Ta Ta O O Ta Ca Ta Ca O O O O O O O O Ta O", "tags": "1110001011101001010110000001010001111000110010010101001010110110100101012222112221122111111211222121212111221111211122122111122222122121222111221111111111111111111111111", "positions_angstrom": [[9.27, 5.462, 11.34], [9.009, 5.494, 9.744], [4.502, 8.969, 11.849], [1.648, 9.165, 5.497], [3.771, 7.743, 5.119], [7.476, 1.032, 5.76], [1.232, 0.757, 11.287], [8.667, 5.42, 8.173], [6.741, 4.18, 15.567], [0.789, 0.708, 12.853], [5.147, 4.932, 12.23], [5.131, 8.196, 5.906], [8.472, 7.617, 14.517], [7.151, 5.95, 8.053], [3.136, 3.356, 7.062], [6.42, 7.169, 12.534], [9.757, 3.975, 6.15], [7.85, 4.971, 11.978], [4.71, 3.02, 7.034], [5.861, 1.249, 12.693], [1.718, 4.251, 9.3], [0.182, 9.459, 6.113], [2.316, 7.725, 5.815], [6.136, 0.165, 7.782], [9.752, 8.157, 5.775], [8.655, 4.036, 7.339], [6.038, 0.501, 6.222], [4.371, 0.165, 9.659], [9.465, 2.635, 5.345], [1.481, 3.893, 10.889], [4.958, 1.707, 6.096], [1.26, 6.576, 5.396], [10.224, 6.617, 5.96], [3.708, 9.426, 10.515], [1.697, 2.298, 11.067], [3.678, 4.698, 12.909], [6.698, 5.149, 14.29], [5.891, 5.716, 7.064], [1.317, 1.88, 8.364], [0.708, 3.971, 6.868], [5.516, 1.124, 9.0], [6.543, 5.564, 12.737], [0.189, 0.71, 8.522], [9.818, 6.382, 7.532], [6.959, 9.622, 11.733], [0.458, 9.828, 7.689], [9.933, 0.17, 5.397], [6.642, 1.321, 10.122], [9.016, 1.282, 6.113], [8.434, 1.321, 11.887], [6.062, 6.858, 5.89], [2.322, 10.082, 11.025], [9.345, 1.273, 7.734], [4.539, 5.926, 7.956], [3.562, 8.006, 9.692], [2.402, 7.455, 7.425], [0.634, 7.654, 14.113], [9.585, 5.311, 5.222], [6.948, 0.738, 11.581], [2.651, 4.648, 11.67], [4.741, 8.423, 7.477], [0.086, 0.461, 10.12], [9.657, 7.909, 13.397], [5.104, 2.772, 8.578], [5.917, 8.699, 12.6], [5.697, 9.625, 5.399], [1.774, 3.389, 7.933], [0.044, 4.442, 11.45], [5.662, 4.224, 6.464], [3.217, 6.128, 13.695], [3.788, 7.325, 8.232], [9.592, 6.881, 12.114], [4.45, 4.558, 23.441], [7.95, 9.811, 23.459], [6.2, 1.894, 22.345], [7.95, 0.779, 22.067], [2.741, 10.072, 20.017], [2.573, 1.67, 16.679], [6.202, 8.516, 23.829], [4.451, 3.305, 21.856], [7.954, 8.56, 21.874], [6.252, 2.063, 20.238], [4.097, 0.284, 15.02], [6.198, 5.706, 23.874], [6.197, 0.46, 23.881], [9.396, 4.601, 19.84], [6.235, 9.881, 19.81], [4.765, 8.976, 16.092], [4.437, 8.855, 19.749], [6.018, 6.217, 18.226], [6.114, 7.366, 20.114], [4.45, 0.778, 22.059], [10.018, 5.996, 18.518], [0.668, 3.31, 19.652], [4.45, 9.813, 23.456], [0.95, 0.779, 22.06], [0.95, 4.56, 23.447], [8.001, 3.155, 19.75], [4.453, 8.558, 21.873], [6.295, 0.674, 18.266], [7.949, 4.558, 23.445], [0.094, 4.082, 17.697], [2.7, 0.462, 23.877], [7.941, 9.528, 17.91], [4.345, 7.522, 18.099], [4.683, 2.078, 18.211], [2.702, 7.148, 22.354], [9.697, 3.266, 23.82], [8.058, 1.715, 18.217], [9.649, 2.124, 20.342], [4.71, 3.362, 19.747], [1.02, 8.9, 19.708], [9.703, 8.519, 23.83], [8.018, 8.566, 19.72], [1.532, 5.182, 19.441], [0.797, 1.614, 18.624], [7.951, 6.034, 22.061], [9.7, 1.897, 22.349], [10.329, 1.484, 16.075], [9.702, 7.15, 22.355], [2.702, 5.707, 23.874], [1.385, 9.984, 17.836], [9.767, 9.852, 19.599], [1.062, 7.418, 18.26], [2.752, 2.454, 19.936], [2.702, 3.267, 23.812], [0.946, 3.306, 21.863], [9.701, 0.462, 23.881], [2.7, 1.896, 22.343], [7.95, 3.307, 21.86], [2.801, 7.482, 20.182], [9.7, 5.707, 23.875], [0.952, 6.031, 22.06], [4.263, 10.04, 17.954], [0.951, 8.557, 21.873], [9.766, 0.357, 17.673], [0.95, 9.813, 23.456], [6.201, 7.149, 22.353], [6.199, 3.264, 23.814], [10.126, 3.51, 15.736], [6.513, 4.502, 19.343], [4.147, 5.089, 18.893], [4.452, 6.032, 22.056], [2.7, 8.519, 23.827], [7.8, 0.693, 14.492], [6.189, 0.088, 16.375], [3.603, 3.568, 14.0], [5.846, 0.925, 14.589], [9.714, 2.746, 13.899], [6.393, 7.697, 16.547], [2.952, 8.235, 15.58], [8.428, 7.99, 16.372], [2.695, 6.321, 18.492], [2.667, 5.768, 16.679], [0.887, 4.975, 14.995], [2.641, 0.963, 18.36], [1.74, 10.409, 15.266], [1.938, 6.55, 14.952], [3.797, 3.513, 16.129], [5.8, 9.197, 14.152], [8.237, 3.976, 16.089], [9.514, 9.473, 13.132], [5.792, 4.871, 16.698], [9.629, 6.581, 16.617], [8.014, 6.919, 18.387], [5.973, 2.727, 15.3], [9.782, 7.38, 20.195], [9.356, 0.965, 13.458], [9.746, 9.354, 16.264]]}, "structure_after_r2SCAN": {"cell_angstrom": [10.5, 10.5, 29.0], "elements": "Si O O O O O Si Si Si O O Si O O O O Si O Si O O Si Si O O O Si O O Si O O Si Si O Si O Si O O Si Si Si O O O O O Si O O O O O O O O O Si O O O Si O Si O Si O O O Si O Hf Hf Hf O O O O O O O O O O O O Hf Hf Hf O O Hf Hf Hf O Hf Hf O Hf Hf O O O O O Hf O O O Hf Hf O Hf O O O Hf O Hf O O O O O O O O Hf O O O O O O Hf Hf Hf O Hf O O O O O O O Ta O O O Ta Ta O O Ta Ca Ta Ca O O O O O O O O Ta O", "tags": "1110001011101001010110000001010001111000110010010101001010110110100101012222112221122111111211222121212111221111211122122111122222122121222111221111111111111111111111111", "positions_angstrom": [[9.409, 5.41, 11.284], [9.056, 5.414, 9.721], [4.617, 8.916, 11.812], [1.648, 9.165, 5.497], [3.771, 7.743, 5.119], [7.476, 1.032, 5.76], [1.333, 0.742, 11.252], [8.667, 5.42, 8.173], [6.876, 4.049, 15.433], [0.957, 0.711, 12.84], [5.35, 4.722, 12.063], [5.131, 8.196, 5.906], [8.69, 7.441, 14.349], [7.151, 5.95, 8.053], [3.136, 3.356, 7.062], [6.502, 7.032, 12.365], [9.757, 3.975, 6.15], [8.053, 4.886, 12.002], [4.71, 3.02, 7.034], [6.03, 1.088, 12.581], [1.763, 4.27, 9.274], [0.182, 9.459, 6.113], [2.316, 7.725, 5.815], [6.136, 0.165, 7.782], [9.752, 8.157, 5.775], [8.655, 4.036, 7.339], [6.038, 0.501, 6.222], [4.452, 0.174, 9.703], [9.465, 2.635, 5.345], [1.595, 3.864, 10.845], [4.958, 1.707, 6.096], [1.26, 6.576, 5.396], [10.224, 6.617, 5.96], [3.789, 9.41, 10.509], [1.808, 2.272, 11.014], [3.891, 4.481, 12.751], [6.744, 5.067, 14.202], [5.891, 5.716, 7.064], [1.317, 1.88, 8.364], [0.708, 3.971, 6.868], [5.57, 1.138, 9.002], [6.677, 5.444, 12.63], [0.189, 0.71, 8.522], [9.818, 6.382, 7.532], [7.105, 9.482, 11.557], [0.458, 9.828, 7.689], [9.933, 0.17, 5.397], [6.778, 1.287, 10.058], [9.016, 1.282, 6.113], [8.606, 1.146, 11.865], [6.062, 6.858, 5.89], [2.407, 10.05, 11.038], [9.345, 1.273, 7.734], [4.539, 5.926, 7.956], [3.585, 8.004, 9.692], [2.402, 7.455, 7.425], [0.862, 7.456, 13.92], [9.585, 5.311, 5.222], [7.134, 0.61, 11.467], [2.81, 4.597, 11.573], [4.741, 8.423, 7.477], [0.16, 0.436, 10.123], [9.881, 7.818, 13.262], [5.104, 2.772, 8.578], [6.069, 8.58, 12.452], [5.697, 9.625, 5.399], [1.774, 3.389, 7.933], [0.184, 4.415, 11.43], [5.662, 4.224, 6.464], [3.51, 5.875, 13.645], [3.788, 7.325, 8.232], [9.738, 6.878, 11.936], [4.711, 4.378, 23.222], [8.211, 9.63, 23.24], [6.461, 1.713, 22.125], [8.211, 0.598, 21.848], [2.966, 9.907, 19.833], [2.775, 1.514, 16.458], [6.462, 8.336, 23.609], [4.712, 3.125, 21.637], [8.214, 8.379, 21.654], [6.515, 1.88, 20.016], [4.271, 0.066, 14.866], [6.459, 5.525, 23.654], [6.458, 0.279, 23.661], [9.653, 4.423, 19.667], [6.469, 9.695, 19.598], [4.99, 8.771, 15.915], [4.661, 8.699, 19.545], [6.261, 6.055, 18.053], [6.366, 7.184, 19.91], [4.711, 0.597, 21.84], [10.282, 5.81, 18.331], [0.913, 3.11, 19.429], [4.71, 9.632, 23.237], [1.21, 0.599, 21.84], [1.211, 4.379, 23.227], [8.265, 2.979, 19.529], [4.713, 8.377, 21.653], [6.545, 0.511, 18.069], [8.209, 4.377, 23.225], [0.264, 3.868, 17.505], [2.961, 0.282, 23.658], [8.175, 9.36, 17.708], [4.579, 7.364, 17.89], [4.915, 1.903, 17.997], [2.962, 6.968, 22.134], [9.957, 3.086, 23.6], [8.314, 1.531, 17.995], [9.9, 1.927, 20.122], [4.971, 3.182, 19.521], [1.267, 8.733, 19.489], [9.964, 8.338, 23.61], [8.268, 8.392, 19.505], [1.752, 4.989, 19.202], [1.017, 1.438, 18.366], [8.211, 5.853, 21.842], [9.96, 1.716, 22.129], [10.458, 1.287, 15.726], [9.962, 6.969, 22.135], [2.963, 5.526, 23.655], [1.62, 9.804, 17.625], [10.007, 9.673, 19.369], [1.324, 7.245, 18.058], [2.995, 2.268, 19.697], [2.962, 3.086, 23.592], [1.206, 3.126, 21.643], [9.962, 0.281, 23.662], [2.961, 1.715, 22.123], [8.21, 3.126, 21.64], [3.046, 7.31, 19.984], [9.961, 5.526, 23.655], [1.212, 5.85, 21.841], [4.448, 9.869, 17.773], [1.211, 8.376, 21.653], [10.002, 0.177, 17.444], [1.211, 9.632, 23.236], [6.462, 6.968, 22.133], [6.46, 3.084, 23.594], [10.276, 3.387, 15.528], [6.77, 4.303, 19.116], [4.4, 4.968, 18.82], [4.712, 5.851, 21.836], [2.961, 8.338, 23.607], [7.938, 0.574, 14.428], [6.357, -0.11, 16.22], [3.802, 3.265, 13.744], [5.995, 0.786, 14.453], [9.76, 2.749, 13.713], [6.641, 7.506, 16.391], [3.167, 8.026, 15.414], [8.674, 7.789, 16.199], [2.952, 6.145, 18.307], [2.905, 5.56, 16.512], [1.134, 4.765, 14.837], [2.887, 0.793, 18.122], [1.963, 10.224, 14.962], [2.162, 6.368, 14.796], [3.917, 3.38, 15.877], [6.033, 9.035, 14.021], [8.387, 3.884, 15.937], [9.773, 9.4, 13.119], [5.915, 4.696, 16.577], [9.906, 6.39, 16.428], [8.274, 6.742, 18.192], [6.133, 2.588, 15.163], [10.041, 7.21, 19.986], [9.53, 0.898, 13.477], [9.995, 9.145, 16.088]]}, "run_times": ["melt and quench of 2 cells with the learned potential PET-MAD, 64 runs (169 atoms): 2,121 to 4,996 s each on 4 vCPUs (AMD EPYC, Intel Xeon).", "r²SCAN relaxation, 128 runs (169 atoms): 104 to 1,045 s each on 16 vCPUs (AMD EPYC, Intel Xeon).", "HSE06 single point, 4 runs (169 atoms): 406 to 755 s each on 16 vCPUs (AMD EPYC)."]}